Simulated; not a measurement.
{"series": "interstitial O in a stack of orthorhombic Hf₀.₅Zr₀.₅O₂(100) on amorphous SiO₂, by its depth at interface 2, orthorhombic Hf₀.₅Zr₀.₅O₂(100) over amorphous SiO₂", "what_changes": "its depth, and with it the local bonds and strain, and the potential of any built-in field, which in a glass is an accident of this small cell", "about": "These values are gathered from the members' own records, and the series may have further members that aren't given here. A pair of members is compared in the methods that have both. The methods disagree on it if two put it in opposite orders, each by more than any stated margin, and it's otherwise too close to tell if one is within that margin. Signs are counted likewise. A percentage is null where the mean size is within the margin. Agreement between methods doesn't show that they're right.", "quantities": [{"quantity": "the formation energy of charge −1, in eV, with atoms exchanged with their elements and the Fermi level at the valence edge of orthorhombic Hf₀.₅Zr₀.₅O₂", "methods_and_checks": ["Plane-wave PAW DFT, with waves that fade out about a cutoff of 510 eV and end at 561, the one k-point (¼, ¼, ¼) and 0.01 eV of Gaussian smearing. The meta-GGA r²SCAN and the screened hybrid HSE06 each relaxed all the atoms, at a fixed lattice. Each cell is a periodic stack of 200 to 350 atoms or so, and a charge's images are corrected for in a model of layered dielectrics. Each charge has the lowest form that a search found near that site with the charge kept at the defect. Where a level lies outside the stack's gap, one of its charges is only metastable, and may lie several eV over a form that gives its carrier to the bands. A layer's band edges are calculated apart, in the same functional on a k-mesh, and lined up by the potential at its inner atoms. They are the bulk material's, and lack a thin layer's confinement, though a monolayer's are those of the lone sheet. A crystal's have r²SCAN's shift from spin–orbit coupling, which nothing else has, and a glass's lie in the tails of its bands. Against 10 measured levels of dangling bonds at Si and SiC under SiO₂, HSE06 was 0.58 eV off on average (28% of the gap). That failed our check, as it did no better between like cases than predicting no change. On Si its +1/0 levels were on average 0.31 eV too low (28%), and its 0/−1 levels 0.13 eV too high (12%). On SiC those of a C adatom over a second-layer C, which may not be the measured centre, were 2.01 eV too high (62%). Against 46 measured levels of main-group defects in bulk crystals, placed in the middle of such stacks' channels, HSE06 gave a value for 43, and was 0.13 eV off on average (7% of the gap). That missed our marks, but beat predicting no change between like cases. Against 24 measured levels of transition metals placed likewise, HSE06 was 0.18 eV off on average (13% of the gap). That passed our check. Against 9 measured levels in insulators, which are less surely assigned, HSE06 gave a value for 7, and was 0.54 eV off on average (8% of the insulator's calculated gap), mostly too low. That missed our marks, but beat predicting no change between like cases. Against 36 measured valence offsets at insulators, HSE06 was 0.73 eV off on average (36% of their size), mostly too low. That missed our marks, but beat predicting no change between like cases. HSE06's isotropic hyperfine couplings were a median of 22% from 9 measured ones. That missed our marks, but beat predicting no change between like cases."], "members": [{"member": "4.3 Å into the amorphous SiO₂ from interface 1, orthorhombic Hf₀.₅Zr₀.₅O₂(100) under amorphous SiO₂ (started beside O204)", "note": "In HSE06's charge 0 and −1 the added atom has displaced one of the stack's own, which leaves O231 or O238 as the interstitial. In HSE06's charge −2 the added atom has pushed one of the stack's own over 2 Å away. The place given is the added atom's, and the trap may lie several Å from it. A cell of twice the area moves HSE06's energy of charge −2 by -0.22 eV, so the values aren't converged to better than that.", "HSE06": 4.12, "HISS": 4.63, "r²SCAN": 3.12}, {"member": "0.7 Å into the amorphous SiO₂ from interface 2, orthorhombic Hf₀.₅Zr₀.₅O₂(100) over amorphous SiO₂ (started beside O122)", "note": "In HSE06's charge +2 the defect's rebonding has left Si171 short of a bond, about 6 Å away and 0.7 Å into the amorphous SiO₂ from interface 2, orthorhombic Hf₀.₅Zr₀.₅O₂(100) over amorphous SiO₂. A carrier on such an atom counts as staying at the defect, but the place given and the model of the images don't follow it there. In HSE06's charge +2, +1, 0 and −1 the added atom has displaced one of the stack's own, which leaves O248 as the interstitial. In HSE06's charge −2 the added atom has pushed one of the stack's own over 2 Å away. The place given is the added atom's, and the trap may lie several Å from it.", "HSE06": 3.92, "HISS": 4.56, "r²SCAN": 2.76}, {"member": "0.6 Å into the amorphous SiO₂ from interface 2, orthorhombic Hf₀.₅Zr₀.₅O₂(100) over amorphous SiO₂ (started beside O230)", "note": "In HSE06 these atoms have left their sites in the clean stack, by up to 1.5 Å: in charge +2, O203. The energies and levels of such a charge include that rearrangement. In HSE06's charge +2 the defect's rebonding has left Si171 short of a bond, about 5 Å away and 0.7 Å into the amorphous SiO₂ from interface 2, orthorhombic Hf₀.₅Zr₀.₅O₂(100) over amorphous SiO₂. A carrier on such an atom counts as staying at the defect, but the place given and the model of the images don't follow it there. A cell of twice the area moves HSE06's energy of charge −2 by -0.19 eV, so the values aren't converged to better than that.", "HSE06": 3.91, "HISS": 4.55, "r²SCAN": 2.76}, {"member": "0.4 Å into the amorphous SiO₂ from interface 2, orthorhombic Hf₀.₅Zr₀.₅O₂(100) over amorphous SiO₂ (started beside O258)", "note": "In charge 0 the atoms ended in different forms in HSE06 and r²SCAN, so part of their difference is one of structure. In HSE06's charge −1 the added atom has displaced one of the stack's own, which leaves O258 as the interstitial. ", "HSE06": 3.77, "HISS": 4.27, "r²SCAN": 2.74}, {"member": "1.6 Å into the orthorhombic Hf₀.₅Zr₀.₅O₂ from interface 2, orthorhombic Hf₀.₅Zr₀.₅O₂(100) over amorphous SiO₂ (started beside O223)", "note": "In HSE06 these atoms have left their sites in the clean stack, by up to 3.5 Å: in charge +2 and +1, O150; in charge −1 and −2, O223. The energies and levels of such a charge include that rearrangement. In HSE06's charge −1 and −2 the stack has rebonded well beyond the defect, and an atom over 5 Å away has moved by over 1 Å. Its energy and levels include that rearrangement. In HSE06's charge −1 and −2 the added atom has displaced one of the stack's own, which leaves O223 or O125 as the interstitial. In HSE06's charge +2 the added atom has pushed one of the stack's own over 2 Å away. The place given is the added atom's, and the trap may lie several Å from it.", "HSE06": 3.61, "HISS": 4.12, "r²SCAN": 2.55}, {"member": "1.8 Å into the orthorhombic Hf₀.₅Zr₀.₅O₂ from interface 2, orthorhombic Hf₀.₅Zr₀.₅O₂(100) over amorphous SiO₂ (started beside O91)", "note": "In HSE06 these atoms have left their sites in the clean stack, by up to 1.6 Å: in charge −2, O95. The energies and levels of such a charge include that rearrangement. In charge −1 the atoms ended in different forms in HSE06 and r²SCAN, so part of their difference is one of structure. In HSE06's charge −1 and −2 the stack has rebonded well beyond the defect, and an atom over 5 Å away has moved by over 1 Å. Its energy and levels include that rearrangement. In HSE06's charge +2 two separate pairs of anions have bonded to each other (O53–O88 and O91–O262). A neutral interstitial makes one such peroxide, and the second takes the two holes. A level that makes it may be the stack's own, and the search reaches it beside only some defects. In HSE06's charge −1 and −2 the added atom has pushed one of the stack's own over 2 Å away. The place given is the added atom's, and the trap may lie several Å from it.", "HSE06": 3.81, "HISS": 4.25, "r²SCAN": 2.64}, {"member": "4.4 Å into the orthorhombic Hf₀.₅Zr₀.₅O₂ from interface 1, orthorhombic Hf₀.₅Zr₀.₅O₂(100) under amorphous SiO₂ (started beside O60)", "note": "In HSE06's charge +1 the stack has rebonded well beyond the defect, and an atom over 5 Å away has moved by over 1 Å. Its energy and levels include that rearrangement. In HSE06's charge +1, 0, −1 and −2 the added atom has displaced one of the stack's own, which leaves O87 or O56 as the interstitial. ", "HSE06": 4.34, "HISS": 4.97, "r²SCAN": 3.18}], "agreement": {"margin": 0.05, "all methods": {"on_each_member's_sign": {"agree": 7, "disagree": 0}, "on_each_pair's_order": {"agree": 17, "disagree": 0, "too_close_to_tell": 4}}, "HISS against HSE06": {"on_each_member's_sign": {"agree": 7, "disagree": 0}, "on_each_pair's_order": {"agree": 19, "disagree": 0, "too_close_to_tell": 2}, "mean_difference": 0.553, "mean_absolute_difference_as_percent_of_the_mean_size": 14.1, "mean_absolute_difference_in_changes_between_members_as_percent_of_their_mean_size": 33.3}, "r²SCAN against HSE06": {"on_each_member's_sign": {"agree": 7, "disagree": 0}, "on_each_pair's_order": {"agree": 17, "disagree": 0, "too_close_to_tell": 4}, "mean_difference": -1.1, "mean_absolute_difference_as_percent_of_the_mean_size": 28.1, "mean_absolute_difference_in_changes_between_members_as_percent_of_their_mean_size": 29.0}}}, {"quantity": "the level 0/−1, in eV over the valence edge of orthorhombic Hf₀.₅Zr₀.₅O₂", "methods_and_checks": ["Plane-wave PAW DFT, with waves that fade out about a cutoff of 510 eV and end at 561, the one k-point (¼, ¼, ¼) and 0.01 eV of Gaussian smearing. The meta-GGA r²SCAN and the screened hybrid HSE06 each relaxed all the atoms, at a fixed lattice. Each cell is a periodic stack of 200 to 350 atoms or so, and a charge's images are corrected for in a model of layered dielectrics. Each charge has the lowest form that a search found near that site with the charge kept at the defect. Where a level lies outside the stack's gap, one of its charges is only metastable, and may lie several eV over a form that gives its carrier to the bands. A layer's band edges are calculated apart, in the same functional on a k-mesh, and lined up by the potential at its inner atoms. They are the bulk material's, and lack a thin layer's confinement, though a monolayer's are those of the lone sheet. A crystal's have r²SCAN's shift from spin–orbit coupling, which nothing else has, and a glass's lie in the tails of its bands. Against 10 measured levels of dangling bonds at Si and SiC under SiO₂, HSE06 was 0.58 eV off on average (28% of the gap). That failed our check, as it did no better between like cases than predicting no change. On Si its +1/0 levels were on average 0.31 eV too low (28%), and its 0/−1 levels 0.13 eV too high (12%). On SiC those of a C adatom over a second-layer C, which may not be the measured centre, were 2.01 eV too high (62%). Against 46 measured levels of main-group defects in bulk crystals, placed in the middle of such stacks' channels, HSE06 gave a value for 43, and was 0.13 eV off on average (7% of the gap). That missed our marks, but beat predicting no change between like cases. Against 24 measured levels of transition metals placed likewise, HSE06 was 0.18 eV off on average (13% of the gap). That passed our check. Against 9 measured levels in insulators, which are less surely assigned, HSE06 gave a value for 7, and was 0.54 eV off on average (8% of the insulator's calculated gap), mostly too low. That missed our marks, but beat predicting no change between like cases. Against 36 measured valence offsets at insulators, HSE06 was 0.73 eV off on average (36% of their size), mostly too low. That missed our marks, but beat predicting no change between like cases. HSE06's isotropic hyperfine couplings were a median of 22% from 9 measured ones. That missed our marks, but beat predicting no change between like cases."], "members": [{"member": "in charge 0, 4.4 Å into the amorphous SiO₂ from interface 1, orthorhombic Hf₀.₅Zr₀.₅O₂(100) under amorphous SiO₂; in charge −1, 4.3 Å into the amorphous SiO₂ from interface 1, orthorhombic Hf₀.₅Zr₀.₅O₂(100) under amorphous SiO₂ (started beside O204)", "note": "In HSE06's charge 0 and −1 the added atom has displaced one of the stack's own, which leaves O231 or O238 as the interstitial. In HSE06's charge −2 the added atom has pushed one of the stack's own over 2 Å away. The place given is the added atom's, and the trap may lie several Å from it. A cell of twice the area moves HSE06's energy of charge −2 by -0.22 eV, so the values aren't converged to better than that.", "HSE06": 3.03, "HISS": 3.58, "TASK": 2.02, "r²SCAN": 2.08}, {"member": "in charge 0, 0.8 Å into the amorphous SiO₂ from interface 2, orthorhombic Hf₀.₅Zr₀.₅O₂(100) over amorphous SiO₂; in charge −1, 0.7 Å into the amorphous SiO₂ from interface 2, orthorhombic Hf₀.₅Zr₀.₅O₂(100) over amorphous SiO₂ (started beside O122)", "note": "In HSE06 these two charges are never the lowest together. In HSE06's charge +2 the defect's rebonding has left Si171 short of a bond, about 6 Å away and 0.7 Å into the amorphous SiO₂ from interface 2, orthorhombic Hf₀.₅Zr₀.₅O₂(100) over amorphous SiO₂. A carrier on such an atom counts as staying at the defect, but the place given and the model of the images don't follow it there. In HSE06's charge +2, +1, 0 and −1 the added atom has displaced one of the stack's own, which leaves O248 as the interstitial. In HSE06's charge −2 the added atom has pushed one of the stack's own over 2 Å away. The place given is the added atom's, and the trap may lie several Å from it.", "HSE06": 3.37, "HISS": 4.04, "TASK": 2.58, "r²SCAN": 2.37}, {"member": "in charge 0, 0.8 Å into the amorphous SiO₂ from interface 2, orthorhombic Hf₀.₅Zr₀.₅O₂(100) over amorphous SiO₂; in charge −1, 0.6 Å into the amorphous SiO₂ from interface 2, orthorhombic Hf₀.₅Zr₀.₅O₂(100) over amorphous SiO₂ (started beside O230)", "note": "In HSE06 these two charges are never the lowest together. In HSE06 these atoms have left their sites in the clean stack, by up to 1.5 Å: in charge +2, O203. The energies and levels of such a charge include that rearrangement. In HSE06's charge +2 the defect's rebonding has left Si171 short of a bond, about 5 Å away and 0.7 Å into the amorphous SiO₂ from interface 2, orthorhombic Hf₀.₅Zr₀.₅O₂(100) over amorphous SiO₂. A carrier on such an atom counts as staying at the defect, but the place given and the model of the images don't follow it there. A cell of twice the area moves HSE06's energy of charge −2 by -0.19 eV, so the values aren't converged to better than that.", "HSE06": 3.36, "HISS": 4.04, "TASK": 2.58, "r²SCAN": 2.36}, {"member": "in charge 0, 0.5 Å into the amorphous SiO₂ from interface 2, orthorhombic Hf₀.₅Zr₀.₅O₂(100) over amorphous SiO₂; in charge −1, 0.4 Å into the amorphous SiO₂ from interface 2, orthorhombic Hf₀.₅Zr₀.₅O₂(100) over amorphous SiO₂ (started beside O258)", "note": "In HSE06 these two charges are never the lowest together. In charge 0 the atoms ended in different forms in HSE06 and r²SCAN, so part of their difference is one of structure. In HSE06's charge −1 the added atom has displaced one of the stack's own, which leaves O258 as the interstitial. ", "HSE06": 1.72, "HISS": 2.18, "TASK": 1.12, "r²SCAN": 0.85}, {"member": "in charge 0, 1.0 Å into the amorphous SiO₂ from interface 2, orthorhombic Hf₀.₅Zr₀.₅O₂(100) over amorphous SiO₂; in charge −1, 1.6 Å into the orthorhombic Hf₀.₅Zr₀.₅O₂ from interface 2, orthorhombic Hf₀.₅Zr₀.₅O₂(100) over amorphous SiO₂ (started beside O223)", "note": "In HSE06 these two charges are never the lowest together. In HSE06 these atoms have left their sites in the clean stack, by up to 3.5 Å: in charge +2 and +1, O150; in charge −1 and −2, O223. The energies and levels of such a charge include that rearrangement. In HSE06's charge −1 and −2 the stack has rebonded well beyond the defect, and an atom over 5 Å away has moved by over 1 Å. Its energy and levels include that rearrangement. In HSE06's charge −1 and −2 the added atom has displaced one of the stack's own, which leaves O223 or O125 as the interstitial. In HSE06's charge +2 the added atom has pushed one of the stack's own over 2 Å away. The place given is the added atom's, and the trap may lie several Å from it.", "HSE06": 2.61, "HISS": 3.13, "TASK": 2.68, "r²SCAN": 1.7}, {"member": "in charge 0, 1.6 Å into the orthorhombic Hf₀.₅Zr₀.₅O₂ from interface 2, orthorhombic Hf₀.₅Zr₀.₅O₂(100) over amorphous SiO₂; in charge −1, 1.8 Å into the orthorhombic Hf₀.₅Zr₀.₅O₂ from interface 2, orthorhombic Hf₀.₅Zr₀.₅O₂(100) over amorphous SiO₂ (started beside O91)", "note": "In HSE06 these two charges are never the lowest together. In HSE06 these atoms have left their sites in the clean stack, by up to 1.6 Å: in charge −2, O95. The energies and levels of such a charge include that rearrangement. In charge −1 the atoms ended in different forms in HSE06 and r²SCAN, so part of their difference is one of structure. In HSE06's charge −1 and −2 the stack has rebonded well beyond the defect, and an atom over 5 Å away has moved by over 1 Å. Its energy and levels include that rearrangement. In HSE06's charge +2 two separate pairs of anions have bonded to each other (O53–O88 and O91–O262). A neutral interstitial makes one such peroxide, and the second takes the two holes. A level that makes it may be the stack's own, and the search reaches it beside only some defects. In HSE06's charge −1 and −2 the added atom has pushed one of the stack's own over 2 Å away. The place given is the added atom's, and the trap may lie several Å from it.", "HSE06": 2.86, "HISS": 3.32, "TASK": 2.45, "r²SCAN": 1.83}, {"member": "in charge 0, 3.0 Å into the orthorhombic Hf₀.₅Zr₀.₅O₂ from interface 2, orthorhombic Hf₀.₅Zr₀.₅O₂(100) over amorphous SiO₂; in charge −1, 4.4 Å into the orthorhombic Hf₀.₅Zr₀.₅O₂ from interface 1, orthorhombic Hf₀.₅Zr₀.₅O₂(100) under amorphous SiO₂ (started beside O60)", "note": "In HSE06 these two charges are never the lowest together. In HSE06's charge +1 the stack has rebonded well beyond the defect, and an atom over 5 Å away has moved by over 1 Å. Its energy and levels include that rearrangement. In HSE06's charge +1, 0, −1 and −2 the added atom has displaced one of the stack's own, which leaves O87 or O56 as the interstitial. ", "HSE06": 3.06, "HISS": 3.73, "TASK": 2.09, "r²SCAN": 2.06}], "agreement": {"margin": 0.05, "HISS against HSE06": {"on_each_member's_sign": {"agree": 7, "disagree": 0}, "on_each_pair's_order": {"agree": 19, "disagree": 0, "too_close_to_tell": 2}, "mean_difference": 0.573, "mean_absolute_difference_as_percent_of_the_mean_size": 20.0, "mean_absolute_difference_in_changes_between_members_as_percent_of_their_mean_size": 18.5}, "TASK against HSE06": {"on_each_member's_sign": {"agree": 7, "disagree": 0}, "on_each_pair's_order": {"agree": 12, "disagree": 7, "too_close_to_tell": 2}, "mean_difference": -0.641, "mean_absolute_difference_as_percent_of_the_mean_size": 23.1, "mean_absolute_difference_in_changes_between_members_as_percent_of_their_mean_size": 68.4}, "r²SCAN against HSE06": {"on_each_member's_sign": {"agree": 7, "disagree": 0}, "on_each_pair's_order": {"agree": 19, "disagree": 0, "too_close_to_tell": 2}, "mean_difference": -0.966, "mean_absolute_difference_as_percent_of_the_mean_size": 33.8, "mean_absolute_difference_in_changes_between_members_as_percent_of_their_mean_size": 10.7}}}, {"quantity": "the formation energy of charge 0, in eV, with atoms exchanged with their elements", "methods_and_checks": ["Plane-wave PAW DFT, with waves that fade out about a cutoff of 510 eV and end at 561, the one k-point (¼, ¼, ¼) and 0.01 eV of Gaussian smearing. The meta-GGA r²SCAN and the screened hybrid HSE06 each relaxed all the atoms, at a fixed lattice. Each cell is a periodic stack of 200 to 350 atoms or so, and a charge's images are corrected for in a model of layered dielectrics. Each charge has the lowest form that a search found near that site with the charge kept at the defect. Where a level lies outside the stack's gap, one of its charges is only metastable, and may lie several eV over a form that gives its carrier to the bands. A layer's band edges are calculated apart, in the same functional on a k-mesh, and lined up by the potential at its inner atoms. They are the bulk material's, and lack a thin layer's confinement, though a monolayer's are those of the lone sheet. A crystal's have r²SCAN's shift from spin–orbit coupling, which nothing else has, and a glass's lie in the tails of its bands. Against 10 measured levels of dangling bonds at Si and SiC under SiO₂, HSE06 was 0.58 eV off on average (28% of the gap). That failed our check, as it did no better between like cases than predicting no change. On Si its +1/0 levels were on average 0.31 eV too low (28%), and its 0/−1 levels 0.13 eV too high (12%). On SiC those of a C adatom over a second-layer C, which may not be the measured centre, were 2.01 eV too high (62%). Against 46 measured levels of main-group defects in bulk crystals, placed in the middle of such stacks' channels, HSE06 gave a value for 43, and was 0.13 eV off on average (7% of the gap). That missed our marks, but beat predicting no change between like cases. Against 24 measured levels of transition metals placed likewise, HSE06 was 0.18 eV off on average (13% of the gap). That passed our check. Against 9 measured levels in insulators, which are less surely assigned, HSE06 gave a value for 7, and was 0.54 eV off on average (8% of the insulator's calculated gap), mostly too low. That missed our marks, but beat predicting no change between like cases. Against 36 measured valence offsets at insulators, HSE06 was 0.73 eV off on average (36% of their size), mostly too low. That missed our marks, but beat predicting no change between like cases. HSE06's isotropic hyperfine couplings were a median of 22% from 9 measured ones. That missed our marks, but beat predicting no change between like cases."], "members": [{"member": "4.4 Å into the amorphous SiO₂ from interface 1, orthorhombic Hf₀.₅Zr₀.₅O₂(100) under amorphous SiO₂ (started beside O204)", "note": "In HSE06's charge 0 and −1 the added atom has displaced one of the stack's own, which leaves O231 or O238 as the interstitial. In HSE06's charge −2 the added atom has pushed one of the stack's own over 2 Å away. The place given is the added atom's, and the trap may lie several Å from it. A cell of twice the area moves HSE06's energy of charge −2 by -0.22 eV, so the values aren't converged to better than that.", "HSE06": 1.09, "HISS": 1.05, "r²SCAN": 1.04}, {"member": "1.0 Å into the amorphous SiO₂ from interface 2, orthorhombic Hf₀.₅Zr₀.₅O₂(100) over amorphous SiO₂ (started beside O223)", "note": "In HSE06 these atoms have left their sites in the clean stack, by up to 3.5 Å: in charge +2 and +1, O150; in charge −1 and −2, O223. The energies and levels of such a charge include that rearrangement. In HSE06's charge −1 and −2 the stack has rebonded well beyond the defect, and an atom over 5 Å away has moved by over 1 Å. Its energy and levels include that rearrangement. In HSE06's charge −1 and −2 the added atom has displaced one of the stack's own, which leaves O223 or O125 as the interstitial. In HSE06's charge +2 the added atom has pushed one of the stack's own over 2 Å away. The place given is the added atom's, and the trap may lie several Å from it.", "HSE06": 1.0, "HISS": 1.0, "r²SCAN": 0.85}, {"member": "0.8 Å into the amorphous SiO₂ from interface 2, orthorhombic Hf₀.₅Zr₀.₅O₂(100) over amorphous SiO₂ (started beside O230)", "note": "In HSE06 these atoms have left their sites in the clean stack, by up to 1.5 Å: in charge +2, O203. The energies and levels of such a charge include that rearrangement. In HSE06's charge +2 the defect's rebonding has left Si171 short of a bond, about 5 Å away and 0.7 Å into the amorphous SiO₂ from interface 2, orthorhombic Hf₀.₅Zr₀.₅O₂(100) over amorphous SiO₂. A carrier on such an atom counts as staying at the defect, but the place given and the model of the images don't follow it there. A cell of twice the area moves HSE06's energy of charge −2 by -0.19 eV, so the values aren't converged to better than that.", "HSE06": 0.55, "HISS": 0.51, "r²SCAN": 0.39}, {"member": "0.8 Å into the amorphous SiO₂ from interface 2, orthorhombic Hf₀.₅Zr₀.₅O₂(100) over amorphous SiO₂ (started beside O122)", "note": "In HSE06's charge +2 the defect's rebonding has left Si171 short of a bond, about 6 Å away and 0.7 Å into the amorphous SiO₂ from interface 2, orthorhombic Hf₀.₅Zr₀.₅O₂(100) over amorphous SiO₂. A carrier on such an atom counts as staying at the defect, but the place given and the model of the images don't follow it there. In HSE06's charge +2, +1, 0 and −1 the added atom has displaced one of the stack's own, which leaves O248 as the interstitial. In HSE06's charge −2 the added atom has pushed one of the stack's own over 2 Å away. The place given is the added atom's, and the trap may lie several Å from it.", "HSE06": 0.55, "HISS": 0.51, "r²SCAN": 0.39}, {"member": "0.5 Å into the amorphous SiO₂ from interface 2, orthorhombic Hf₀.₅Zr₀.₅O₂(100) over amorphous SiO₂ (started beside O258)", "note": "In charge 0 the atoms ended in different forms in HSE06 and r²SCAN, so part of their difference is one of structure. In HSE06's charge −1 the added atom has displaced one of the stack's own, which leaves O258 as the interstitial. ", "HSE06": 2.05, "HISS": 2.09, "r²SCAN": 1.89}, {"member": "1.6 Å into the orthorhombic Hf₀.₅Zr₀.₅O₂ from interface 2, orthorhombic Hf₀.₅Zr₀.₅O₂(100) over amorphous SiO₂ (started beside O91)", "note": "In HSE06 these atoms have left their sites in the clean stack, by up to 1.6 Å: in charge −2, O95. The energies and levels of such a charge include that rearrangement. In charge −1 the atoms ended in different forms in HSE06 and r²SCAN, so part of their difference is one of structure. In HSE06's charge −1 and −2 the stack has rebonded well beyond the defect, and an atom over 5 Å away has moved by over 1 Å. Its energy and levels include that rearrangement. In HSE06's charge +2 two separate pairs of anions have bonded to each other (O53–O88 and O91–O262). A neutral interstitial makes one such peroxide, and the second takes the two holes. A level that makes it may be the stack's own, and the search reaches it beside only some defects. In HSE06's charge −1 and −2 the added atom has pushed one of the stack's own over 2 Å away. The place given is the added atom's, and the trap may lie several Å from it."}, {"member": "3.0 Å into the orthorhombic Hf₀.₅Zr₀.₅O₂ from interface 2, orthorhombic Hf₀.₅Zr₀.₅O₂(100) over amorphous SiO₂ (started beside O60)", "note": "In HSE06's charge +1 the stack has rebonded well beyond the defect, and an atom over 5 Å away has moved by over 1 Å. Its energy and levels include that rearrangement. In HSE06's charge +1, 0, −1 and −2 the added atom has displaced one of the stack's own, which leaves O87 or O56 as the interstitial. ", "HSE06": 1.29, "HISS": 1.24, "r²SCAN": 1.12}]}, {"quantity": "the level −1/−2, in eV over the valence edge of orthorhombic Hf₀.₅Zr₀.₅O₂", "methods_and_checks": ["Plane-wave PAW DFT, with waves that fade out about a cutoff of 510 eV and end at 561, the one k-point (¼, ¼, ¼) and 0.01 eV of Gaussian smearing. The meta-GGA r²SCAN and the screened hybrid HSE06 each relaxed all the atoms, at a fixed lattice. Each cell is a periodic stack of 200 to 350 atoms or so, and a charge's images are corrected for in a model of layered dielectrics. Each charge has the lowest form that a search found near that site with the charge kept at the defect. Where a level lies outside the stack's gap, one of its charges is only metastable, and may lie several eV over a form that gives its carrier to the bands. A layer's band edges are calculated apart, in the same functional on a k-mesh, and lined up by the potential at its inner atoms. They are the bulk material's, and lack a thin layer's confinement, though a monolayer's are those of the lone sheet. A crystal's have r²SCAN's shift from spin–orbit coupling, which nothing else has, and a glass's lie in the tails of its bands. Against 10 measured levels of dangling bonds at Si and SiC under SiO₂, HSE06 was 0.58 eV off on average (28% of the gap). That failed our check, as it did no better between like cases than predicting no change. On Si its +1/0 levels were on average 0.31 eV too low (28%), and its 0/−1 levels 0.13 eV too high (12%). On SiC those of a C adatom over a second-layer C, which may not be the measured centre, were 2.01 eV too high (62%). Against 46 measured levels of main-group defects in bulk crystals, placed in the middle of such stacks' channels, HSE06 gave a value for 43, and was 0.13 eV off on average (7% of the gap). That missed our marks, but beat predicting no change between like cases. Against 24 measured levels of transition metals placed likewise, HSE06 was 0.18 eV off on average (13% of the gap). That passed our check. Against 9 measured levels in insulators, which are less surely assigned, HSE06 gave a value for 7, and was 0.54 eV off on average (8% of the insulator's calculated gap), mostly too low. That missed our marks, but beat predicting no change between like cases. Against 36 measured valence offsets at insulators, HSE06 was 0.73 eV off on average (36% of their size), mostly too low. That missed our marks, but beat predicting no change between like cases. HSE06's isotropic hyperfine couplings were a median of 22% from 9 measured ones. That missed our marks, but beat predicting no change between like cases."], "members": [{"member": "in charge −1, 4.3 Å into the amorphous SiO₂ from interface 1, orthorhombic Hf₀.₅Zr₀.₅O₂(100) under amorphous SiO₂; in charge −2, 6.4 Å into the amorphous SiO₂ from interface 2, orthorhombic Hf₀.₅Zr₀.₅O₂(100) over amorphous SiO₂ (started beside O204)", "note": "In HSE06's charge 0 and −1 the added atom has displaced one of the stack's own, which leaves O231 or O238 as the interstitial. In HSE06's charge −2 the added atom has pushed one of the stack's own over 2 Å away. The place given is the added atom's, and the trap may lie several Å from it. A cell of twice the area moves HSE06's energy of charge −2 by -0.22 eV, so the values aren't converged to better than that.", "HSE06": 4.58, "HISS": 5.42, "TASK": 4.48, "r²SCAN": 3.77}, {"member": "in charge −1, 0.6 Å into the amorphous SiO₂ from interface 2, orthorhombic Hf₀.₅Zr₀.₅O₂(100) over amorphous SiO₂; in charge −2, 0.8 Å into the amorphous SiO₂ from interface 2, orthorhombic Hf₀.₅Zr₀.₅O₂(100) over amorphous SiO₂ (started beside O230)", "note": "In HSE06 these two charges are never the lowest together. In HSE06 these atoms have left their sites in the clean stack, by up to 1.5 Å: in charge +2, O203. The energies and levels of such a charge include that rearrangement. In HSE06's charge +2 the defect's rebonding has left Si171 short of a bond, about 5 Å away and 0.7 Å into the amorphous SiO₂ from interface 2, orthorhombic Hf₀.₅Zr₀.₅O₂(100) over amorphous SiO₂. A carrier on such an atom counts as staying at the defect, but the place given and the model of the images don't follow it there. A cell of twice the area moves HSE06's energy of charge −2 by -0.19 eV, so the values aren't converged to better than that.", "HSE06": 2.24, "HISS": 2.84, "TASK": 1.72, "r²SCAN": 1.62}, {"member": "in charge −1, 0.4 Å into the amorphous SiO₂ from interface 2, orthorhombic Hf₀.₅Zr₀.₅O₂(100) over amorphous SiO₂; in charge −2, 0.1 Å into the amorphous SiO₂ from interface 2, orthorhombic Hf₀.₅Zr₀.₅O₂(100) over amorphous SiO₂ (started beside O258)", "note": "In HSE06 these two charges are never the lowest together. In charge 0 the atoms ended in different forms in HSE06 and r²SCAN, so part of their difference is one of structure. In HSE06's charge −1 the added atom has displaced one of the stack's own, which leaves O258 as the interstitial. ", "HSE06": 1.61, "HISS": 2.26, "TASK": 0.99, "r²SCAN": 0.9}, {"member": "in charge −1, 0.7 Å into the amorphous SiO₂ from interface 2, orthorhombic Hf₀.₅Zr₀.₅O₂(100) over amorphous SiO₂; in charge −2, 0.4 Å into the orthorhombic Hf₀.₅Zr₀.₅O₂ from interface 2, orthorhombic Hf₀.₅Zr₀.₅O₂(100) over amorphous SiO₂ (started beside O122)", "note": "In HSE06 these two charges are never the lowest together. In HSE06's charge +2 the defect's rebonding has left Si171 short of a bond, about 6 Å away and 0.7 Å into the amorphous SiO₂ from interface 2, orthorhombic Hf₀.₅Zr₀.₅O₂(100) over amorphous SiO₂. A carrier on such an atom counts as staying at the defect, but the place given and the model of the images don't follow it there. In HSE06's charge +2, +1, 0 and −1 the added atom has displaced one of the stack's own, which leaves O248 as the interstitial. In HSE06's charge −2 the added atom has pushed one of the stack's own over 2 Å away. The place given is the added atom's, and the trap may lie several Å from it.", "HSE06": 1.47, "HISS": 1.99, "r²SCAN": 0.88}, {"member": "in charge −1, 1.8 Å into the orthorhombic Hf₀.₅Zr₀.₅O₂ from interface 2, orthorhombic Hf₀.₅Zr₀.₅O₂(100) over amorphous SiO₂; in charge −2, 1.9 Å into the orthorhombic Hf₀.₅Zr₀.₅O₂ from interface 2, orthorhombic Hf₀.₅Zr₀.₅O₂(100) over amorphous SiO₂ (started beside O91)", "note": "In HSE06 these two charges are never the lowest together. In HSE06 these atoms have left their sites in the clean stack, by up to 1.6 Å: in charge −2, O95. The energies and levels of such a charge include that rearrangement. In charge −1 the atoms ended in different forms in HSE06 and r²SCAN, so part of their difference is one of structure. In HSE06's charge −1 and −2 the stack has rebonded well beyond the defect, and an atom over 5 Å away has moved by over 1 Å. Its energy and levels include that rearrangement. In HSE06's charge +2 two separate pairs of anions have bonded to each other (O53–O88 and O91–O262). A neutral interstitial makes one such peroxide, and the second takes the two holes. A level that makes it may be the stack's own, and the search reaches it beside only some defects. In HSE06's charge −1 and −2 the added atom has pushed one of the stack's own over 2 Å away. The place given is the added atom's, and the trap may lie several Å from it.", "HSE06": 1.42, "HISS": 2.02, "TASK": 0.91, "r²SCAN": 0.84}, {"member": "in charge −1, 1.6 Å into the orthorhombic Hf₀.₅Zr₀.₅O₂ from interface 2, orthorhombic Hf₀.₅Zr₀.₅O₂(100) over amorphous SiO₂; in charge −2, 2.4 Å into the orthorhombic Hf₀.₅Zr₀.₅O₂ from interface 2, orthorhombic Hf₀.₅Zr₀.₅O₂(100) over amorphous SiO₂ (started beside O223)", "note": "In HSE06 these two charges are never the lowest together. In HSE06 these atoms have left their sites in the clean stack, by up to 3.5 Å: in charge +2 and +1, O150; in charge −1 and −2, O223. The energies and levels of such a charge include that rearrangement. In HSE06's charge −1 and −2 the stack has rebonded well beyond the defect, and an atom over 5 Å away has moved by over 1 Å. Its energy and levels include that rearrangement. In HSE06's charge −1 and −2 the added atom has displaced one of the stack's own, which leaves O223 or O125 as the interstitial. In HSE06's charge +2 the added atom has pushed one of the stack's own over 2 Å away. The place given is the added atom's, and the trap may lie several Å from it.", "HSE06": 1.52, "HISS": 2.04, "TASK": 0.72, "r²SCAN": 0.83}, {"member": "in charge −1, 4.4 Å into the orthorhombic Hf₀.₅Zr₀.₅O₂ from interface 1, orthorhombic Hf₀.₅Zr₀.₅O₂(100) under amorphous SiO₂; in charge −2, 4.2 Å into the orthorhombic Hf₀.₅Zr₀.₅O₂ from interface 1, orthorhombic Hf₀.₅Zr₀.₅O₂(100) under amorphous SiO₂ (started beside O60)", "note": "In HSE06 these two charges are never the lowest together. In HSE06's charge +1 the stack has rebonded well beyond the defect, and an atom over 5 Å away has moved by over 1 Å. Its energy and levels include that rearrangement. In HSE06's charge +1, 0, −1 and −2 the added atom has displaced one of the stack's own, which leaves O87 or O56 as the interstitial. ", "HSE06": 1.76, "HISS": 2.3, "TASK": 1.15, "r²SCAN": 1.1}]}, {"quantity": "the formation energy of charge −2, in eV, with atoms exchanged with their elements and the Fermi level at the valence edge of orthorhombic Hf₀.₅Zr₀.₅O₂", "methods_and_checks": ["Plane-wave PAW DFT, with waves that fade out about a cutoff of 510 eV and end at 561, the one k-point (¼, ¼, ¼) and 0.01 eV of Gaussian smearing. The meta-GGA r²SCAN and the screened hybrid HSE06 each relaxed all the atoms, at a fixed lattice. Each cell is a periodic stack of 200 to 350 atoms or so, and a charge's images are corrected for in a model of layered dielectrics. Each charge has the lowest form that a search found near that site with the charge kept at the defect. Where a level lies outside the stack's gap, one of its charges is only metastable, and may lie several eV over a form that gives its carrier to the bands. A layer's band edges are calculated apart, in the same functional on a k-mesh, and lined up by the potential at its inner atoms. They are the bulk material's, and lack a thin layer's confinement, though a monolayer's are those of the lone sheet. A crystal's have r²SCAN's shift from spin–orbit coupling, which nothing else has, and a glass's lie in the tails of its bands. Against 10 measured levels of dangling bonds at Si and SiC under SiO₂, HSE06 was 0.58 eV off on average (28% of the gap). That failed our check, as it did no better between like cases than predicting no change. On Si its +1/0 levels were on average 0.31 eV too low (28%), and its 0/−1 levels 0.13 eV too high (12%). On SiC those of a C adatom over a second-layer C, which may not be the measured centre, were 2.01 eV too high (62%). Against 46 measured levels of main-group defects in bulk crystals, placed in the middle of such stacks' channels, HSE06 gave a value for 43, and was 0.13 eV off on average (7% of the gap). That missed our marks, but beat predicting no change between like cases. Against 24 measured levels of transition metals placed likewise, HSE06 was 0.18 eV off on average (13% of the gap). That passed our check. Against 9 measured levels in insulators, which are less surely assigned, HSE06 gave a value for 7, and was 0.54 eV off on average (8% of the insulator's calculated gap), mostly too low. That missed our marks, but beat predicting no change between like cases. Against 36 measured valence offsets at insulators, HSE06 was 0.73 eV off on average (36% of their size), mostly too low. That missed our marks, but beat predicting no change between like cases. HSE06's isotropic hyperfine couplings were a median of 22% from 9 measured ones. That missed our marks, but beat predicting no change between like cases."], "members": [{"member": "6.4 Å into the amorphous SiO₂ from interface 2, orthorhombic Hf₀.₅Zr₀.₅O₂(100) over amorphous SiO₂ (started beside O204)", "note": "In HSE06's charge 0 and −1 the added atom has displaced one of the stack's own, which leaves O231 or O238 as the interstitial. In HSE06's charge −2 the added atom has pushed one of the stack's own over 2 Å away. The place given is the added atom's, and the trap may lie several Å from it. A cell of twice the area moves HSE06's energy of charge −2 by -0.22 eV, so the values aren't converged to better than that.", "HSE06": 8.7, "HISS": 10.05, "r²SCAN": 6.89}, {"member": "0.8 Å into the amorphous SiO₂ from interface 2, orthorhombic Hf₀.₅Zr₀.₅O₂(100) over amorphous SiO₂ (started beside O230)", "note": "In HSE06 these atoms have left their sites in the clean stack, by up to 1.5 Å: in charge +2, O203. The energies and levels of such a charge include that rearrangement. In HSE06's charge +2 the defect's rebonding has left Si171 short of a bond, about 5 Å away and 0.7 Å into the amorphous SiO₂ from interface 2, orthorhombic Hf₀.₅Zr₀.₅O₂(100) over amorphous SiO₂. A carrier on such an atom counts as staying at the defect, but the place given and the model of the images don't follow it there. A cell of twice the area moves HSE06's energy of charge −2 by -0.19 eV, so the values aren't converged to better than that.", "HSE06": 6.15, "HISS": 7.4, "r²SCAN": 4.37}, {"member": "0.1 Å into the amorphous SiO₂ from interface 2, orthorhombic Hf₀.₅Zr₀.₅O₂(100) over amorphous SiO₂ (started beside O258)", "note": "In charge 0 the atoms ended in different forms in HSE06 and r²SCAN, so part of their difference is one of structure. In HSE06's charge −1 the added atom has displaced one of the stack's own, which leaves O258 as the interstitial. ", "HSE06": 5.38, "HISS": 6.53, "r²SCAN": 3.64}, {"member": "0.4 Å into the orthorhombic Hf₀.₅Zr₀.₅O₂ from interface 2, orthorhombic Hf₀.₅Zr₀.₅O₂(100) over amorphous SiO₂ (started beside O122)", "note": "In HSE06's charge +2 the defect's rebonding has left Si171 short of a bond, about 6 Å away and 0.7 Å into the amorphous SiO₂ from interface 2, orthorhombic Hf₀.₅Zr₀.₅O₂(100) over amorphous SiO₂. A carrier on such an atom counts as staying at the defect, but the place given and the model of the images don't follow it there. In HSE06's charge +2, +1, 0 and −1 the added atom has displaced one of the stack's own, which leaves O248 as the interstitial. In HSE06's charge −2 the added atom has pushed one of the stack's own over 2 Å away. The place given is the added atom's, and the trap may lie several Å from it.", "HSE06": 5.39, "HISS": 6.54, "r²SCAN": 3.64}, {"member": "1.9 Å into the orthorhombic Hf₀.₅Zr₀.₅O₂ from interface 2, orthorhombic Hf₀.₅Zr₀.₅O₂(100) over amorphous SiO₂ (started beside O91)", "note": "In HSE06 these atoms have left their sites in the clean stack, by up to 1.6 Å: in charge −2, O95. The energies and levels of such a charge include that rearrangement. In charge −1 the atoms ended in different forms in HSE06 and r²SCAN, so part of their difference is one of structure. In HSE06's charge −1 and −2 the stack has rebonded well beyond the defect, and an atom over 5 Å away has moved by over 1 Å. Its energy and levels include that rearrangement. In HSE06's charge +2 two separate pairs of anions have bonded to each other (O53–O88 and O91–O262). A neutral interstitial makes one such peroxide, and the second takes the two holes. A level that makes it may be the stack's own, and the search reaches it beside only some defects. In HSE06's charge −1 and −2 the added atom has pushed one of the stack's own over 2 Å away. The place given is the added atom's, and the trap may lie several Å from it.", "HSE06": 5.23, "HISS": 6.26, "r²SCAN": 3.48}, {"member": "2.4 Å into the orthorhombic Hf₀.₅Zr₀.₅O₂ from interface 2, orthorhombic Hf₀.₅Zr₀.₅O₂(100) over amorphous SiO₂ (started beside O223)", "note": "In HSE06 these atoms have left their sites in the clean stack, by up to 3.5 Å: in charge +2 and +1, O150; in charge −1 and −2, O223. The energies and levels of such a charge include that rearrangement. In HSE06's charge −1 and −2 the stack has rebonded well beyond the defect, and an atom over 5 Å away has moved by over 1 Å. Its energy and levels include that rearrangement. In HSE06's charge −1 and −2 the added atom has displaced one of the stack's own, which leaves O223 or O125 as the interstitial. In HSE06's charge +2 the added atom has pushed one of the stack's own over 2 Å away. The place given is the added atom's, and the trap may lie several Å from it.", "HSE06": 5.14, "HISS": 6.16, "r²SCAN": 3.38}, {"member": "4.2 Å into the orthorhombic Hf₀.₅Zr₀.₅O₂ from interface 1, orthorhombic Hf₀.₅Zr₀.₅O₂(100) under amorphous SiO₂ (started beside O60)", "note": "In HSE06's charge +1 the stack has rebonded well beyond the defect, and an atom over 5 Å away has moved by over 1 Å. Its energy and levels include that rearrangement. In HSE06's charge +1, 0, −1 and −2 the added atom has displaced one of the stack's own, which leaves O87 or O56 as the interstitial. ", "HSE06": 6.11, "HISS": 7.27, "r²SCAN": 4.28}], "agreement": {"margin": 0.05, "all methods": {"on_each_member's_sign": {"agree": 7, "disagree": 0}, "on_each_pair's_order": {"agree": 19, "disagree": 0, "too_close_to_tell": 2}}, "HISS against HSE06": {"on_each_member's_sign": {"agree": 7, "disagree": 0}, "on_each_pair's_order": {"agree": 19, "disagree": 0, "too_close_to_tell": 2}, "mean_difference": 1.16, "mean_absolute_difference_as_percent_of_the_mean_size": 19.3, "mean_absolute_difference_in_changes_between_members_as_percent_of_their_mean_size": 10.9}, "r²SCAN against HSE06": {"on_each_member's_sign": {"agree": 7, "disagree": 0}, "on_each_pair's_order": {"agree": 19, "disagree": 0, "too_close_to_tell": 2}, "mean_difference": -1.77, "mean_absolute_difference_as_percent_of_the_mean_size": 29.5, "mean_absolute_difference_in_changes_between_members_as_percent_of_their_mean_size": 3.2}}}, {"quantity": "the formation energy of charge +2, in eV, with atoms exchanged with their elements and the Fermi level at the valence edge of orthorhombic Hf₀.₅Zr₀.₅O₂", "methods_and_checks": ["Plane-wave PAW DFT, with waves that fade out about a cutoff of 510 eV and end at 561, the one k-point (¼, ¼, ¼) and 0.01 eV of Gaussian smearing. The meta-GGA r²SCAN and the screened hybrid HSE06 each relaxed all the atoms, at a fixed lattice. Each cell is a periodic stack of 200 to 350 atoms or so, and a charge's images are corrected for in a model of layered dielectrics. Each charge has the lowest form that a search found near that site with the charge kept at the defect. Where a level lies outside the stack's gap, one of its charges is only metastable, and may lie several eV over a form that gives its carrier to the bands. A layer's band edges are calculated apart, in the same functional on a k-mesh, and lined up by the potential at its inner atoms. They are the bulk material's, and lack a thin layer's confinement, though a monolayer's are those of the lone sheet. A crystal's have r²SCAN's shift from spin–orbit coupling, which nothing else has, and a glass's lie in the tails of its bands. Against 10 measured levels of dangling bonds at Si and SiC under SiO₂, HSE06 was 0.58 eV off on average (28% of the gap). That failed our check, as it did no better between like cases than predicting no change. On Si its +1/0 levels were on average 0.31 eV too low (28%), and its 0/−1 levels 0.13 eV too high (12%). On SiC those of a C adatom over a second-layer C, which may not be the measured centre, were 2.01 eV too high (62%). Against 46 measured levels of main-group defects in bulk crystals, placed in the middle of such stacks' channels, HSE06 gave a value for 43, and was 0.13 eV off on average (7% of the gap). That missed our marks, but beat predicting no change between like cases. Against 24 measured levels of transition metals placed likewise, HSE06 was 0.18 eV off on average (13% of the gap). That passed our check. Against 9 measured levels in insulators, which are less surely assigned, HSE06 gave a value for 7, and was 0.54 eV off on average (8% of the insulator's calculated gap), mostly too low. That missed our marks, but beat predicting no change between like cases. Against 36 measured valence offsets at insulators, HSE06 was 0.73 eV off on average (36% of their size), mostly too low. That missed our marks, but beat predicting no change between like cases. HSE06's isotropic hyperfine couplings were a median of 22% from 9 measured ones. That missed our marks, but beat predicting no change between like cases."], "members": [{"member": "2.3 Å into the amorphous SiO₂ from interface 2, orthorhombic Hf₀.₅Zr₀.₅O₂(100) over amorphous SiO₂ (started beside O223)", "note": "In HSE06 these atoms have left their sites in the clean stack, by up to 3.5 Å: in charge +2 and +1, O150; in charge −1 and −2, O223. The energies and levels of such a charge include that rearrangement. In HSE06's charge −1 and −2 the stack has rebonded well beyond the defect, and an atom over 5 Å away has moved by over 1 Å. Its energy and levels include that rearrangement. In HSE06's charge −1 and −2 the added atom has displaced one of the stack's own, which leaves O223 or O125 as the interstitial. In HSE06's charge +2 the added atom has pushed one of the stack's own over 2 Å away. The place given is the added atom's, and the trap may lie several Å from it.", "HSE06": -4.33, "HISS": -5.47, "r²SCAN": -2.74}, {"member": "1.7 Å into the amorphous SiO₂ from interface 2, orthorhombic Hf₀.₅Zr₀.₅O₂(100) over amorphous SiO₂ (started beside O230)", "note": "In HSE06 these atoms have left their sites in the clean stack, by up to 1.5 Å: in charge +2, O203. The energies and levels of such a charge include that rearrangement. In HSE06's charge +2 the defect's rebonding has left Si171 short of a bond, about 5 Å away and 0.7 Å into the amorphous SiO₂ from interface 2, orthorhombic Hf₀.₅Zr₀.₅O₂(100) over amorphous SiO₂. A carrier on such an atom counts as staying at the defect, but the place given and the model of the images don't follow it there. A cell of twice the area moves HSE06's energy of charge −2 by -0.19 eV, so the values aren't converged to better than that.", "HSE06": -2.25, "HISS": -3.41, "r²SCAN": -0.82}, {"member": "1.2 Å into the amorphous SiO₂ from interface 2, orthorhombic Hf₀.₅Zr₀.₅O₂(100) over amorphous SiO₂ (started beside O122)", "note": "In HSE06's charge +2 the defect's rebonding has left Si171 short of a bond, about 6 Å away and 0.7 Å into the amorphous SiO₂ from interface 2, orthorhombic Hf₀.₅Zr₀.₅O₂(100) over amorphous SiO₂. A carrier on such an atom counts as staying at the defect, but the place given and the model of the images don't follow it there. In HSE06's charge +2, +1, 0 and −1 the added atom has displaced one of the stack's own, which leaves O248 as the interstitial. In HSE06's charge −2 the added atom has pushed one of the stack's own over 2 Å away. The place given is the added atom's, and the trap may lie several Å from it.", "HSE06": -2.13, "HISS": -3.24}, {"member": "4.1 Å into the orthorhombic Hf₀.₅Zr₀.₅O₂ from interface 2, orthorhombic Hf₀.₅Zr₀.₅O₂(100) over amorphous SiO₂ (started beside O91)", "note": "In HSE06 these atoms have left their sites in the clean stack, by up to 1.6 Å: in charge −2, O95. The energies and levels of such a charge include that rearrangement. In charge −1 the atoms ended in different forms in HSE06 and r²SCAN, so part of their difference is one of structure. In HSE06's charge −1 and −2 the stack has rebonded well beyond the defect, and an atom over 5 Å away has moved by over 1 Å. Its energy and levels include that rearrangement. In HSE06's charge +2 two separate pairs of anions have bonded to each other (O53–O88 and O91–O262). A neutral interstitial makes one such peroxide, and the second takes the two holes. A level that makes it may be the stack's own, and the search reaches it beside only some defects. In HSE06's charge −1 and −2 the added atom has pushed one of the stack's own over 2 Å away. The place given is the added atom's, and the trap may lie several Å from it."}]}, {"quantity": "the level +2/+1, in eV over the valence edge of orthorhombic Hf₀.₅Zr₀.₅O₂", "methods_and_checks": ["Plane-wave PAW DFT, with waves that fade out about a cutoff of 510 eV and end at 561, the one k-point (¼, ¼, ¼) and 0.01 eV of Gaussian smearing. The meta-GGA r²SCAN and the screened hybrid HSE06 each relaxed all the atoms, at a fixed lattice. Each cell is a periodic stack of 200 to 350 atoms or so, and a charge's images are corrected for in a model of layered dielectrics. Each charge has the lowest form that a search found near that site with the charge kept at the defect. Where a level lies outside the stack's gap, one of its charges is only metastable, and may lie several eV over a form that gives its carrier to the bands. A layer's band edges are calculated apart, in the same functional on a k-mesh, and lined up by the potential at its inner atoms. They are the bulk material's, and lack a thin layer's confinement, though a monolayer's are those of the lone sheet. A crystal's have r²SCAN's shift from spin–orbit coupling, which nothing else has, and a glass's lie in the tails of its bands. Against 10 measured levels of dangling bonds at Si and SiC under SiO₂, HSE06 was 0.58 eV off on average (28% of the gap). That failed our check, as it did no better between like cases than predicting no change. On Si its +1/0 levels were on average 0.31 eV too low (28%), and its 0/−1 levels 0.13 eV too high (12%). On SiC those of a C adatom over a second-layer C, which may not be the measured centre, were 2.01 eV too high (62%). Against 46 measured levels of main-group defects in bulk crystals, placed in the middle of such stacks' channels, HSE06 gave a value for 43, and was 0.13 eV off on average (7% of the gap). That missed our marks, but beat predicting no change between like cases. Against 24 measured levels of transition metals placed likewise, HSE06 was 0.18 eV off on average (13% of the gap). That passed our check. Against 9 measured levels in insulators, which are less surely assigned, HSE06 gave a value for 7, and was 0.54 eV off on average (8% of the insulator's calculated gap), mostly too low. That missed our marks, but beat predicting no change between like cases. Against 36 measured valence offsets at insulators, HSE06 was 0.73 eV off on average (36% of their size), mostly too low. That missed our marks, but beat predicting no change between like cases. HSE06's isotropic hyperfine couplings were a median of 22% from 9 measured ones. That missed our marks, but beat predicting no change between like cases."], "members": [{"member": "in charge +2, 2.3 Å into the amorphous SiO₂ from interface 2, orthorhombic Hf₀.₅Zr₀.₅O₂(100) over amorphous SiO₂; in charge +1, 1.5 Å into the amorphous SiO₂ from interface 2, orthorhombic Hf₀.₅Zr₀.₅O₂(100) over amorphous SiO₂ (started beside O223)", "note": "In HSE06 these two charges are never the lowest together. In HSE06 these atoms have left their sites in the clean stack, by up to 3.5 Å: in charge +2 and +1, O150; in charge −1 and −2, O223. The energies and levels of such a charge include that rearrangement. In HSE06's charge −1 and −2 the stack has rebonded well beyond the defect, and an atom over 5 Å away has moved by over 1 Å. Its energy and levels include that rearrangement. In HSE06's charge −1 and −2 the added atom has displaced one of the stack's own, which leaves O223 or O125 as the interstitial. In HSE06's charge +2 the added atom has pushed one of the stack's own over 2 Å away. The place given is the added atom's, and the trap may lie several Å from it.", "HSE06": 2.5, "HISS": 3.03, "TASK": 2.82, "r²SCAN": 1.59}, {"member": "in charge +2, 1.7 Å into the amorphous SiO₂ from interface 2, orthorhombic Hf₀.₅Zr₀.₅O₂(100) over amorphous SiO₂; in charge +1, 1.2 Å into the amorphous SiO₂ from interface 2, orthorhombic Hf₀.₅Zr₀.₅O₂(100) over amorphous SiO₂ (started beside O230)", "note": "In HSE06 these atoms have left their sites in the clean stack, by up to 1.5 Å: in charge +2, O203. The energies and levels of such a charge include that rearrangement. In HSE06's charge +2 the defect's rebonding has left Si171 short of a bond, about 5 Å away and 0.7 Å into the amorphous SiO₂ from interface 2, orthorhombic Hf₀.₅Zr₀.₅O₂(100) over amorphous SiO₂. A carrier on such an atom counts as staying at the defect, but the place given and the model of the images don't follow it there. A cell of twice the area moves HSE06's energy of charge −2 by -0.19 eV, so the values aren't converged to better than that.", "HSE06": 1.33, "HISS": 1.9, "TASK": 0.37, "r²SCAN": 0.51}, {"member": "in charge +2, 1.2 Å into the amorphous SiO₂ from interface 2, orthorhombic Hf₀.₅Zr₀.₅O₂(100) over amorphous SiO₂; in charge +1, 1.2 Å into the amorphous SiO₂ from interface 2, orthorhombic Hf₀.₅Zr₀.₅O₂(100) over amorphous SiO₂ (started beside O122)", "note": "In HSE06's charge +2 the defect's rebonding has left Si171 short of a bond, about 6 Å away and 0.7 Å into the amorphous SiO₂ from interface 2, orthorhombic Hf₀.₅Zr₀.₅O₂(100) over amorphous SiO₂. A carrier on such an atom counts as staying at the defect, but the place given and the model of the images don't follow it there. In HSE06's charge +2, +1, 0 and −1 the added atom has displaced one of the stack's own, which leaves O248 as the interstitial. In HSE06's charge −2 the added atom has pushed one of the stack's own over 2 Å away. The place given is the added atom's, and the trap may lie several Å from it.", "HSE06": 1.2, "TASK": 0.28, "r²SCAN": 0.37}, {"member": "in charge +2, 4.1 Å into the orthorhombic Hf₀.₅Zr₀.₅O₂ from interface 2, orthorhombic Hf₀.₅Zr₀.₅O₂(100) over amorphous SiO₂; in charge +1, 1.7 Å into the orthorhombic Hf₀.₅Zr₀.₅O₂ from interface 2, orthorhombic Hf₀.₅Zr₀.₅O₂(100) over amorphous SiO₂ (started beside O91)", "note": "In HSE06 these atoms have left their sites in the clean stack, by up to 1.6 Å: in charge −2, O95. The energies and levels of such a charge include that rearrangement. In charge −1 the atoms ended in different forms in HSE06 and r²SCAN, so part of their difference is one of structure. In HSE06's charge −1 and −2 the stack has rebonded well beyond the defect, and an atom over 5 Å away has moved by over 1 Å. Its energy and levels include that rearrangement. In HSE06's charge +2 two separate pairs of anions have bonded to each other (O53–O88 and O91–O262). A neutral interstitial makes one such peroxide, and the second takes the two holes. A level that makes it may be the stack's own, and the search reaches it beside only some defects. In HSE06's charge −1 and −2 the added atom has pushed one of the stack's own over 2 Å away. The place given is the added atom's, and the trap may lie several Å from it."}]}, {"quantity": "the formation energy of charge +1, in eV, with atoms exchanged with their elements and the Fermi level at the valence edge of orthorhombic Hf₀.₅Zr₀.₅O₂", "methods_and_checks": ["Plane-wave PAW DFT, with waves that fade out about a cutoff of 510 eV and end at 561, the one k-point (¼, ¼, ¼) and 0.01 eV of Gaussian smearing. The meta-GGA r²SCAN and the screened hybrid HSE06 each relaxed all the atoms, at a fixed lattice. Each cell is a periodic stack of 200 to 350 atoms or so, and a charge's images are corrected for in a model of layered dielectrics. Each charge has the lowest form that a search found near that site with the charge kept at the defect. Where a level lies outside the stack's gap, one of its charges is only metastable, and may lie several eV over a form that gives its carrier to the bands. A layer's band edges are calculated apart, in the same functional on a k-mesh, and lined up by the potential at its inner atoms. They are the bulk material's, and lack a thin layer's confinement, though a monolayer's are those of the lone sheet. A crystal's have r²SCAN's shift from spin–orbit coupling, which nothing else has, and a glass's lie in the tails of its bands. Against 10 measured levels of dangling bonds at Si and SiC under SiO₂, HSE06 was 0.58 eV off on average (28% of the gap). That failed our check, as it did no better between like cases than predicting no change. On Si its +1/0 levels were on average 0.31 eV too low (28%), and its 0/−1 levels 0.13 eV too high (12%). On SiC those of a C adatom over a second-layer C, which may not be the measured centre, were 2.01 eV too high (62%). Against 46 measured levels of main-group defects in bulk crystals, placed in the middle of such stacks' channels, HSE06 gave a value for 43, and was 0.13 eV off on average (7% of the gap). That missed our marks, but beat predicting no change between like cases. Against 24 measured levels of transition metals placed likewise, HSE06 was 0.18 eV off on average (13% of the gap). That passed our check. Against 9 measured levels in insulators, which are less surely assigned, HSE06 gave a value for 7, and was 0.54 eV off on average (8% of the insulator's calculated gap), mostly too low. That missed our marks, but beat predicting no change between like cases. Against 36 measured valence offsets at insulators, HSE06 was 0.73 eV off on average (36% of their size), mostly too low. That missed our marks, but beat predicting no change between like cases. HSE06's isotropic hyperfine couplings were a median of 22% from 9 measured ones. That missed our marks, but beat predicting no change between like cases."], "members": [{"member": "1.5 Å into the amorphous SiO₂ from interface 2, orthorhombic Hf₀.₅Zr₀.₅O₂(100) over amorphous SiO₂ (started beside O223)", "note": "In HSE06 these atoms have left their sites in the clean stack, by up to 3.5 Å: in charge +2 and +1, O150; in charge −1 and −2, O223. The energies and levels of such a charge include that rearrangement. In HSE06's charge −1 and −2 the stack has rebonded well beyond the defect, and an atom over 5 Å away has moved by over 1 Å. Its energy and levels include that rearrangement. In HSE06's charge −1 and −2 the added atom has displaced one of the stack's own, which leaves O223 or O125 as the interstitial. In HSE06's charge +2 the added atom has pushed one of the stack's own over 2 Å away. The place given is the added atom's, and the trap may lie several Å from it.", "HSE06": -1.83, "HISS": -2.44, "r²SCAN": -1.15}, {"member": "1.2 Å into the amorphous SiO₂ from interface 2, orthorhombic Hf₀.₅Zr₀.₅O₂(100) over amorphous SiO₂ (started beside O230)", "note": "In HSE06 these atoms have left their sites in the clean stack, by up to 1.5 Å: in charge +2, O203. The energies and levels of such a charge include that rearrangement. In HSE06's charge +2 the defect's rebonding has left Si171 short of a bond, about 5 Å away and 0.7 Å into the amorphous SiO₂ from interface 2, orthorhombic Hf₀.₅Zr₀.₅O₂(100) over amorphous SiO₂. A carrier on such an atom counts as staying at the defect, but the place given and the model of the images don't follow it there. A cell of twice the area moves HSE06's energy of charge −2 by -0.19 eV, so the values aren't converged to better than that.", "HSE06": -0.93, "HISS": -1.51, "r²SCAN": -0.3}, {"member": "1.2 Å into the amorphous SiO₂ from interface 2, orthorhombic Hf₀.₅Zr₀.₅O₂(100) over amorphous SiO₂ (started beside O122)", "note": "In HSE06's charge +2 the defect's rebonding has left Si171 short of a bond, about 6 Å away and 0.7 Å into the amorphous SiO₂ from interface 2, orthorhombic Hf₀.₅Zr₀.₅O₂(100) over amorphous SiO₂. A carrier on such an atom counts as staying at the defect, but the place given and the model of the images don't follow it there. In HSE06's charge +2, +1, 0 and −1 the added atom has displaced one of the stack's own, which leaves O248 as the interstitial. In HSE06's charge −2 the added atom has pushed one of the stack's own over 2 Å away. The place given is the added atom's, and the trap may lie several Å from it.", "HSE06": -0.93, "HISS": -1.52, "r²SCAN": -0.31}, {"member": "1.7 Å into the orthorhombic Hf₀.₅Zr₀.₅O₂ from interface 2, orthorhombic Hf₀.₅Zr₀.₅O₂(100) over amorphous SiO₂ (started beside O91)", "note": "In HSE06 these atoms have left their sites in the clean stack, by up to 1.6 Å: in charge −2, O95. The energies and levels of such a charge include that rearrangement. In charge −1 the atoms ended in different forms in HSE06 and r²SCAN, so part of their difference is one of structure. In HSE06's charge −1 and −2 the stack has rebonded well beyond the defect, and an atom over 5 Å away has moved by over 1 Å. Its energy and levels include that rearrangement. In HSE06's charge +2 two separate pairs of anions have bonded to each other (O53–O88 and O91–O262). A neutral interstitial makes one such peroxide, and the second takes the two holes. A level that makes it may be the stack's own, and the search reaches it beside only some defects. In HSE06's charge −1 and −2 the added atom has pushed one of the stack's own over 2 Å away. The place given is the added atom's, and the trap may lie several Å from it.", "HSE06": -0.08}, {"member": "1.7 Å into the orthorhombic Hf₀.₅Zr₀.₅O₂ from interface 2, orthorhombic Hf₀.₅Zr₀.₅O₂(100) over amorphous SiO₂ (started beside O60)", "note": "In HSE06's charge +1 the stack has rebonded well beyond the defect, and an atom over 5 Å away has moved by over 1 Å. Its energy and levels include that rearrangement. In HSE06's charge +1, 0, −1 and −2 the added atom has displaced one of the stack's own, which leaves O87 or O56 as the interstitial. ", "HSE06": -0.14, "HISS": -0.63, "r²SCAN": 0.38}]}, {"quantity": "the level +1/0, in eV over the valence edge of orthorhombic Hf₀.₅Zr₀.₅O₂", "methods_and_checks": ["Plane-wave PAW DFT, with waves that fade out about a cutoff of 510 eV and end at 561, the one k-point (¼, ¼, ¼) and 0.01 eV of Gaussian smearing. The meta-GGA r²SCAN and the screened hybrid HSE06 each relaxed all the atoms, at a fixed lattice. Each cell is a periodic stack of 200 to 350 atoms or so, and a charge's images are corrected for in a model of layered dielectrics. Each charge has the lowest form that a search found near that site with the charge kept at the defect. Where a level lies outside the stack's gap, one of its charges is only metastable, and may lie several eV over a form that gives its carrier to the bands. A layer's band edges are calculated apart, in the same functional on a k-mesh, and lined up by the potential at its inner atoms. They are the bulk material's, and lack a thin layer's confinement, though a monolayer's are those of the lone sheet. A crystal's have r²SCAN's shift from spin–orbit coupling, which nothing else has, and a glass's lie in the tails of its bands. Against 10 measured levels of dangling bonds at Si and SiC under SiO₂, HSE06 was 0.58 eV off on average (28% of the gap). That failed our check, as it did no better between like cases than predicting no change. On Si its +1/0 levels were on average 0.31 eV too low (28%), and its 0/−1 levels 0.13 eV too high (12%). On SiC those of a C adatom over a second-layer C, which may not be the measured centre, were 2.01 eV too high (62%). Against 46 measured levels of main-group defects in bulk crystals, placed in the middle of such stacks' channels, HSE06 gave a value for 43, and was 0.13 eV off on average (7% of the gap). That missed our marks, but beat predicting no change between like cases. Against 24 measured levels of transition metals placed likewise, HSE06 was 0.18 eV off on average (13% of the gap). That passed our check. Against 9 measured levels in insulators, which are less surely assigned, HSE06 gave a value for 7, and was 0.54 eV off on average (8% of the insulator's calculated gap), mostly too low. That missed our marks, but beat predicting no change between like cases. Against 36 measured valence offsets at insulators, HSE06 was 0.73 eV off on average (36% of their size), mostly too low. That missed our marks, but beat predicting no change between like cases. HSE06's isotropic hyperfine couplings were a median of 22% from 9 measured ones. That missed our marks, but beat predicting no change between like cases."], "members": [{"member": "in charge +1, 1.5 Å into the amorphous SiO₂ from interface 2, orthorhombic Hf₀.₅Zr₀.₅O₂(100) over amorphous SiO₂; in charge 0, 1.0 Å into the amorphous SiO₂ from interface 2, orthorhombic Hf₀.₅Zr₀.₅O₂(100) over amorphous SiO₂ (started beside O223)", "note": "In HSE06 these two charges are never the lowest together. In HSE06 these atoms have left their sites in the clean stack, by up to 3.5 Å: in charge +2 and +1, O150; in charge −1 and −2, O223. The energies and levels of such a charge include that rearrangement. In HSE06's charge −1 and −2 the stack has rebonded well beyond the defect, and an atom over 5 Å away has moved by over 1 Å. Its energy and levels include that rearrangement. In HSE06's charge −1 and −2 the added atom has displaced one of the stack's own, which leaves O223 or O125 as the interstitial. In HSE06's charge +2 the added atom has pushed one of the stack's own over 2 Å away. The place given is the added atom's, and the trap may lie several Å from it.", "HSE06": 2.83, "HISS": 3.43, "TASK": 2.29, "r²SCAN": 2.01}, {"member": "in charge +1, 1.2 Å into the amorphous SiO₂ from interface 2, orthorhombic Hf₀.₅Zr₀.₅O₂(100) over amorphous SiO₂; in charge 0, 0.8 Å into the amorphous SiO₂ from interface 2, orthorhombic Hf₀.₅Zr₀.₅O₂(100) over amorphous SiO₂ (started beside O230)", "note": "In HSE06 these atoms have left their sites in the clean stack, by up to 1.5 Å: in charge +2, O203. The energies and levels of such a charge include that rearrangement. In HSE06's charge +2 the defect's rebonding has left Si171 short of a bond, about 5 Å away and 0.7 Å into the amorphous SiO₂ from interface 2, orthorhombic Hf₀.₅Zr₀.₅O₂(100) over amorphous SiO₂. A carrier on such an atom counts as staying at the defect, but the place given and the model of the images don't follow it there. A cell of twice the area moves HSE06's energy of charge −2 by -0.19 eV, so the values aren't converged to better than that.", "HISS": 2.02, "TASK": 0.97, "r²SCAN": 0.7}, {"member": "in charge +1, 1.2 Å into the amorphous SiO₂ from interface 2, orthorhombic Hf₀.₅Zr₀.₅O₂(100) over amorphous SiO₂; in charge 0, 0.8 Å into the amorphous SiO₂ from interface 2, orthorhombic Hf₀.₅Zr₀.₅O₂(100) over amorphous SiO₂ (started beside O122)", "note": "In HSE06's charge +2 the defect's rebonding has left Si171 short of a bond, about 6 Å away and 0.7 Å into the amorphous SiO₂ from interface 2, orthorhombic Hf₀.₅Zr₀.₅O₂(100) over amorphous SiO₂. A carrier on such an atom counts as staying at the defect, but the place given and the model of the images don't follow it there. In HSE06's charge +2, +1, 0 and −1 the added atom has displaced one of the stack's own, which leaves O248 as the interstitial. In HSE06's charge −2 the added atom has pushed one of the stack's own over 2 Å away. The place given is the added atom's, and the trap may lie several Å from it.", "HISS": 2.03, "TASK": 0.97, "r²SCAN": 0.7}, {"member": "in charge +1, 1.7 Å into the orthorhombic Hf₀.₅Zr₀.₅O₂ from interface 2, orthorhombic Hf₀.₅Zr₀.₅O₂(100) over amorphous SiO₂; in charge 0, 1.6 Å into the orthorhombic Hf₀.₅Zr₀.₅O₂ from interface 2, orthorhombic Hf₀.₅Zr₀.₅O₂(100) over amorphous SiO₂ (started beside O91)", "note": "In HSE06 these atoms have left their sites in the clean stack, by up to 1.6 Å: in charge −2, O95. The energies and levels of such a charge include that rearrangement. In charge −1 the atoms ended in different forms in HSE06 and r²SCAN, so part of their difference is one of structure. In HSE06's charge −1 and −2 the stack has rebonded well beyond the defect, and an atom over 5 Å away has moved by over 1 Å. Its energy and levels include that rearrangement. In HSE06's charge +2 two separate pairs of anions have bonded to each other (O53–O88 and O91–O262). A neutral interstitial makes one such peroxide, and the second takes the two holes. A level that makes it may be the stack's own, and the search reaches it beside only some defects. In HSE06's charge −1 and −2 the added atom has pushed one of the stack's own over 2 Å away. The place given is the added atom's, and the trap may lie several Å from it.", "HSE06": 1.03, "r²SCAN": 0.36}, {"member": "in charge +1, 1.7 Å into the orthorhombic Hf₀.₅Zr₀.₅O₂ from interface 2, orthorhombic Hf₀.₅Zr₀.₅O₂(100) over amorphous SiO₂; in charge 0, 3.0 Å into the orthorhombic Hf₀.₅Zr₀.₅O₂ from interface 2, orthorhombic Hf₀.₅Zr₀.₅O₂(100) over amorphous SiO₂ (started beside O60)", "note": "In HSE06's charge +1 the stack has rebonded well beyond the defect, and an atom over 5 Å away has moved by over 1 Å. Its energy and levels include that rearrangement. In HSE06's charge +1, 0, −1 and −2 the added atom has displaced one of the stack's own, which leaves O87 or O56 as the interstitial. ", "HSE06": 1.43, "TASK": 1.16, "r²SCAN": 0.74}]}, {"quantity": "the level 0/−2, in eV over the valence edge of orthorhombic Hf₀.₅Zr₀.₅O₂", "methods_and_checks": ["Plane-wave PAW DFT, with waves that fade out about a cutoff of 510 eV and end at 561, the one k-point (¼, ¼, ¼) and 0.01 eV of Gaussian smearing. The meta-GGA r²SCAN and the screened hybrid HSE06 each relaxed all the atoms, at a fixed lattice. Each cell is a periodic stack of 200 to 350 atoms or so, and a charge's images are corrected for in a model of layered dielectrics. Each charge has the lowest form that a search found near that site with the charge kept at the defect. Where a level lies outside the stack's gap, one of its charges is only metastable, and may lie several eV over a form that gives its carrier to the bands. A layer's band edges are calculated apart, in the same functional on a k-mesh, and lined up by the potential at its inner atoms. They are the bulk material's, and lack a thin layer's confinement, though a monolayer's are those of the lone sheet. A crystal's have r²SCAN's shift from spin–orbit coupling, which nothing else has, and a glass's lie in the tails of its bands. Against 10 measured levels of dangling bonds at Si and SiC under SiO₂, HSE06 was 0.58 eV off on average (28% of the gap). That failed our check, as it did no better between like cases than predicting no change. On Si its +1/0 levels were on average 0.31 eV too low (28%), and its 0/−1 levels 0.13 eV too high (12%). On SiC those of a C adatom over a second-layer C, which may not be the measured centre, were 2.01 eV too high (62%). Against 46 measured levels of main-group defects in bulk crystals, placed in the middle of such stacks' channels, HSE06 gave a value for 43, and was 0.13 eV off on average (7% of the gap). That missed our marks, but beat predicting no change between like cases. Against 24 measured levels of transition metals placed likewise, HSE06 was 0.18 eV off on average (13% of the gap). That passed our check. Against 9 measured levels in insulators, which are less surely assigned, HSE06 gave a value for 7, and was 0.54 eV off on average (8% of the insulator's calculated gap), mostly too low. That missed our marks, but beat predicting no change between like cases. Against 36 measured valence offsets at insulators, HSE06 was 0.73 eV off on average (36% of their size), mostly too low. That missed our marks, but beat predicting no change between like cases. HSE06's isotropic hyperfine couplings were a median of 22% from 9 measured ones. That missed our marks, but beat predicting no change between like cases."], "members": [{"member": "in charge 0, 0.8 Å into the amorphous SiO₂ from interface 2, orthorhombic Hf₀.₅Zr₀.₅O₂(100) over amorphous SiO₂; in charge −2, 0.8 Å into the amorphous SiO₂ from interface 2, orthorhombic Hf₀.₅Zr₀.₅O₂(100) over amorphous SiO₂ (started beside O230)", "note": "In HSE06 these atoms have left their sites in the clean stack, by up to 1.5 Å: in charge +2, O203. The energies and levels of such a charge include that rearrangement. In HSE06's charge +2 the defect's rebonding has left Si171 short of a bond, about 5 Å away and 0.7 Å into the amorphous SiO₂ from interface 2, orthorhombic Hf₀.₅Zr₀.₅O₂(100) over amorphous SiO₂. A carrier on such an atom counts as staying at the defect, but the place given and the model of the images don't follow it there. A cell of twice the area moves HSE06's energy of charge −2 by -0.19 eV, so the values aren't converged to better than that.", "HSE06": 2.8, "HISS": 3.44, "TASK": 2.15, "r²SCAN": 1.99}, {"member": "in charge 0, 0.5 Å into the amorphous SiO₂ from interface 2, orthorhombic Hf₀.₅Zr₀.₅O₂(100) over amorphous SiO₂; in charge −2, 0.1 Å into the amorphous SiO₂ from interface 2, orthorhombic Hf₀.₅Zr₀.₅O₂(100) over amorphous SiO₂ (started beside O258)", "note": "In charge 0 the atoms ended in different forms in HSE06 and r²SCAN, so part of their difference is one of structure. In HSE06's charge −1 the added atom has displaced one of the stack's own, which leaves O258 as the interstitial. ", "HSE06": 1.67, "HISS": 2.22, "TASK": 1.06, "r²SCAN": 0.87}, {"member": "in charge 0, 0.8 Å into the amorphous SiO₂ from interface 2, orthorhombic Hf₀.₅Zr₀.₅O₂(100) over amorphous SiO₂; in charge −2, 0.4 Å into the orthorhombic Hf₀.₅Zr₀.₅O₂ from interface 2, orthorhombic Hf₀.₅Zr₀.₅O₂(100) over amorphous SiO₂ (started beside O122)", "note": "In HSE06's charge +2 the defect's rebonding has left Si171 short of a bond, about 6 Å away and 0.7 Å into the amorphous SiO₂ from interface 2, orthorhombic Hf₀.₅Zr₀.₅O₂(100) over amorphous SiO₂. A carrier on such an atom counts as staying at the defect, but the place given and the model of the images don't follow it there. In HSE06's charge +2, +1, 0 and −1 the added atom has displaced one of the stack's own, which leaves O248 as the interstitial. In HSE06's charge −2 the added atom has pushed one of the stack's own over 2 Å away. The place given is the added atom's, and the trap may lie several Å from it.", "HSE06": 2.42, "HISS": 3.02, "TASK": 1.69, "r²SCAN": 1.63}, {"member": "in charge 0, 1.6 Å into the orthorhombic Hf₀.₅Zr₀.₅O₂ from interface 2, orthorhombic Hf₀.₅Zr₀.₅O₂(100) over amorphous SiO₂; in charge −2, 1.9 Å into the orthorhombic Hf₀.₅Zr₀.₅O₂ from interface 2, orthorhombic Hf₀.₅Zr₀.₅O₂(100) over amorphous SiO₂ (started beside O91)", "note": "In HSE06 these atoms have left their sites in the clean stack, by up to 1.6 Å: in charge −2, O95. The energies and levels of such a charge include that rearrangement. In charge −1 the atoms ended in different forms in HSE06 and r²SCAN, so part of their difference is one of structure. In HSE06's charge −1 and −2 the stack has rebonded well beyond the defect, and an atom over 5 Å away has moved by over 1 Å. Its energy and levels include that rearrangement. In HSE06's charge +2 two separate pairs of anions have bonded to each other (O53–O88 and O91–O262). A neutral interstitial makes one such peroxide, and the second takes the two holes. A level that makes it may be the stack's own, and the search reaches it beside only some defects. In HSE06's charge −1 and −2 the added atom has pushed one of the stack's own over 2 Å away. The place given is the added atom's, and the trap may lie several Å from it.", "HSE06": 2.14, "HISS": 2.67, "TASK": 1.68, "r²SCAN": 1.33}, {"member": "in charge 0, 3.0 Å into the orthorhombic Hf₀.₅Zr₀.₅O₂ from interface 2, orthorhombic Hf₀.₅Zr₀.₅O₂(100) over amorphous SiO₂; in charge −2, 4.2 Å into the orthorhombic Hf₀.₅Zr₀.₅O₂ from interface 1, orthorhombic Hf₀.₅Zr₀.₅O₂(100) under amorphous SiO₂ (started beside O60)", "note": "In HSE06's charge +1 the stack has rebonded well beyond the defect, and an atom over 5 Å away has moved by over 1 Å. Its energy and levels include that rearrangement. In HSE06's charge +1, 0, −1 and −2 the added atom has displaced one of the stack's own, which leaves O87 or O56 as the interstitial. ", "HSE06": 2.41, "HISS": 3.01, "TASK": 1.62, "r²SCAN": 1.58}], "agreement": {"margin": 0.05, "HISS against HSE06": {"on_each_member's_sign": {"agree": 5, "disagree": 0}, "on_each_pair's_order": {"agree": 9, "disagree": 0, "too_close_to_tell": 1}, "mean_difference": 0.584, "mean_absolute_difference_as_percent_of_the_mean_size": 25.5, "mean_absolute_difference_in_changes_between_members_as_percent_of_their_mean_size": 10.6}, "TASK against HSE06": {"on_each_member's_sign": {"agree": 5, "disagree": 0}, "on_each_pair's_order": {"agree": 7, "disagree": 1, "too_close_to_tell": 2}, "mean_difference": -0.648, "mean_absolute_difference_as_percent_of_the_mean_size": 28.3, "mean_absolute_difference_in_changes_between_members_as_percent_of_their_mean_size": 30.7}, "r²SCAN against HSE06": {"on_each_member's_sign": {"agree": 5, "disagree": 0}, "on_each_pair's_order": {"agree": 9, "disagree": 0, "too_close_to_tell": 1}, "mean_difference": -0.808, "mean_absolute_difference_as_percent_of_the_mean_size": 35.3, "mean_absolute_difference_in_changes_between_members_as_percent_of_their_mean_size": 3.5}}}]}